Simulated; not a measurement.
{"formula": "MgAg5Au4", "space_group": "P-1", "property": "relaxed structure and formation energy", "method": {"name": "r²SCAN", "program": "dft", "known_error": "On alloys and other crystals with few anions or none in our tests, it missed measured formation enthalpies by 0.05 eV per atom and volumes by 1.5% on average. Its competing phases and elements may have used any of our builds. Put on one zero, their energies agreed within 0.13 meV per atom in nine of ten, but about one magnetic run in fifty ended in another state."}, "notes": ["A learned potential took the relaxation's first steps, and DFT finished it. No distortion of lower symmetry was looked for, except any that an order of spins or orbitals brings, so the crystal may be unstable against one.", "The values with spin–orbit coupling rest on a further run, with no atom moved. All the others leave it out.", "The hull is built from a list of measured and predicted phases of these elements, in the same method. Most of those were relaxed by a learned potential and then loosely by DFT, which in a few left the potential's cell as it was.", "In our tests the cohesive energies of 22 transition metals missed by 0.4 eV per atom on average, and a compound carries its elements' errors in proportion.", "The states at the Fermi level are averaged over about 0.1 eV.", "A label such as Ag1 counts that element's sites, in the structure's order.", "The formation energy is relative to hcp Mg, fcc Ag and fcc Au.", "Our list of phases has no other structure of this formula, so none was compared."], "values": {"formation_energy_eV_per_atom": -0.165, "energy_above_hull_meV_per_atom": 25, "cohesive_energy_eV_per_atom": 3.14, "band_gap_eV": 0.0, "states_at_fermi_level_per_eV_per_atom": 0.26, "unenhanced_sommerfeld_coefficient_mJ_per_K2_per_mol_of_atoms": 0.62, "density_g_per_cm3": 12.93, "volume_Å3_per_atom": 17.35, "magnetic_order": "none", "formation_energy_with_spin_orbit_eV_per_atom": -0.165, "band_gap_with_spin_orbit_eV": 0.0, "states_at_fermi_level_with_spin_orbit_per_eV_per_atom": 0.27, "dimensions_of_bonding": 3, "is_polar": false, "nearest_neighbours_Å": {"Mg–Au": 2.86, "Ag–Au": 2.87, "Au–Au": 2.87, "Ag–Ag": 2.88}, "neighbours": {"Mg": "6 Au (2 at 2.86, 2 at 2.88 and 2 at 2.89 Å) and 6 Ag (2 at 2.91, 2 at 2.93 and 2 at 2.94 Å) [cuboctahedron]", "Ag1": "6 Ag (2 at 2.88, 2 at 2.89 and 2 at 2.90 Å), 4 Au (2 at 2.90 and 2 at 2.92 Å) and 2 Mg at 2.93 Å [cuboctahedron]", "Ag2": "7 Au at 2.87 to 2.95 Å, 4 Ag (2 at 2.89, 1 at 2.91 and 1 at 2.92 Å) and 1 Mg at 2.91 Å [cuboctahedron]", "Ag3": "6 Au at 2.88 to 2.94 Å, 5 Ag at 2.88 to 2.91 Å and 1 Mg at 2.94 Å [cuboctahedron]", "Au1": "1 Mg at 2.86 Å, 8 Ag at 2.87 to 2.95 Å and 3 Au (1 at 2.91, 1 at 2.93 and 1 at 2.94 Å) [cuboctahedron]", "Au2": "3 Au (1 at 2.87, 1 at 2.91 and 1 at 2.94 Å), 2 Mg at 2.88 and 2.89 Å and 7 Ag at 2.89 to 2.94 Å [cuboctahedron]"}, "lowest_mixture_of_other_formulas": [{"formula": "Ag3Au", "space_group": "Pm-3m", "share_of_atoms": 0.667, "formation_energy_eV_per_atom": -0.059, "structure_is_from": "the Materials Project"}, {"formula": "MgAu3", "space_group": "Cmcm", "share_of_atoms": 0.222, "formation_energy_eV_per_atom": -0.408, "structure_is_from": "the Materials Project"}, {"formula": "Mg2Au3", "space_group": "I4/mmm", "share_of_atoms": 0.111, "formation_energy_eV_per_atom": -0.533, "structure_is_from": "Alexandria"}], "energy_above_that_mixture_meV_per_atom": 25}, "structure": {"cell": {"a": 5.007, "b": 5.858, "c": 6.473, "alpha": 76.89, "beta": 74.97, "gamma": 73.66}, "sites": [["Mg", "1a", 0, 0, 0], ["Ag", "1c", 0, 0.5, 0], ["Ag", "2i", 0.2, 0.7985, 0.5996], ["Ag", "2i", 0.403, 0.5969, 0.2004], ["Au", "2i", 0.1938, 0.2959, 0.604], ["Au", "2i", 0.4031, 0.0989, 0.1972]], "relaxed_in": "r²SCAN", "before_relaxation": {"source": "a calculated one from the Alexandria database", "space_group": "P-1", "cell": {"a": 5.055, "b": 5.939, "c": 6.531, "alpha": 76.52, "beta": 75.41, "gamma": 72.94}, "sites": [["Mg", "1a", 0, 0, 0], ["Ag", "1c", 0, 0.5, 0], ["Ag", "2i", 0.2001, 0.7992, 0.5995], ["Ag", "2i", 0.4016, 0.5985, 0.1994], ["Au", "2i", 0.1949, 0.297, 0.6031], ["Au", "2i", 0.4024, 0.0986, 0.1974]]}}, "notes_on_the_results": {"notes": ["The relaxed crystal is itself among the listed phases, one from Alexandria.", "No lower state came from starting with parallel spins."]}, "run_times": {"relaxation_and_ground_state": ["The learned potential PET-MAD, first guess at the structure, which DFT may not use (10 atoms): 8 s on 4 vCPUs (AMD EPYC).", "r²SCAN single point (10 atoms, 60 k-points, spin-polarised): 26 s on 4 vCPUs (AMD EPYC).", "r²SCAN single point, 4 runs (10 atoms): from 7 s (210 k-points, light settings) to 21 s (560 k-points) on 16 vCPUs (AMD EPYC), summing to 54 s.", "r²SCAN relaxation, 2 runs (10 atoms): 22 s (240 k-points, 7 steps) and 33 s (560 k-points, 4 steps) on 16 vCPUs (AMD EPYC).", "r²SCAN single point with band energies (10 atoms, 240 k-points, bands at 634 k-points): 25 s on 16 vCPUs (AMD EPYC).", "r²SCAN single point with density of states (10 atoms, 120 k-points, 960-point k-mesh for the density of states): 16 s on 16 vCPUs (AMD EPYC).", "r²SCAN+SOC single point with density of states (10 atoms, 120 k-points, 960-point k-mesh for the density of states): 88 s on 16 vCPUs (AMD EPYC).", "Together these used 66 vCPU-minutes."]}}